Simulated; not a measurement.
{"formula": "K2IrTe3O12", "space_group": "C2/m", "property": "electric field gradients and quadrupole couplings", "method": {"name": "r²SCAN", "program": "dft", "known_error": "These runs use the DFT code's usual PAW data, as the ground state did."}, "notes": ["The gradients are for atoms at rest. Vzz is the tensor's principal value of largest size. A coupling is the size of eQVzz/h, for the isotope's tabulated quadrupole moment Q (Stone, IAEA, INDC(NDS)-0833, 2021). A site's number counts its element's sites in the structure's order.", "Spin–orbit coupling is left out, which can move the gradients at and beside Ir and Te. In our tests it moved some heavy elements' by next to nothing, and Bi's in Bi₂Se₃ by over half.", "The gradients are those of the magnetic state, whose order, uneven filling of the orbitals or slight distortion can give a site a gradient or an asymmetry that the structure's symmetry forbids. Where it makes a site's atoms differ, the largest is given. An NQR line leaves out the hyperfine field of that order, which would split it.", "The gradient at Ir depends on how its open d shell is filled, which spin–orbit coupling, left out here, can change. In our tests on four salts of Fe with nearly degenerate d orbitals, the splittings were mostly 1.6 to 3 times too large.", "The remaining notes are on the crystal's structure and ground state.", "The magnetic orders were compared without spin–orbit coupling, which is strong on Ir, and can change which is lowest.", "r²SCAN can choose the wrong magnetic order, or give one to a crystal that really has none."], "caution": "Some of these results are doubtful; see the notes after them.", "values": {"sites": {"K": {"Vzz_1e21_V_per_m2": 0.39, "asymmetry": 0.62, "isotope": "39K", "quadrupole_coupling_size_MHz": 0.575, "highest_NQR_line_MHz": 0.305}, "Ir": {"Vzz_1e21_V_per_m2": 22.5, "asymmetry": 0.79, "Vzz_axis": "at 47° to its shortest bond (to O)", "isotope": "191Ir", "quadrupole_coupling_size_MHz": 445, "highest_NQR_line_MHz": 244}, "Te1": {"Vzz_1e21_V_per_m2": -21.8, "asymmetry": 0.02}, "Te2": {"Vzz_1e21_V_per_m2": -15.4, "asymmetry": 0.14}, "O1": {"Vzz_1e21_V_per_m2": 14.5, "asymmetry": 0.83, "isotope": "17O", "quadrupole_coupling_size_MHz": 8.98, "highest_NQR_line_MHz": 2.44}, "O2": {"Vzz_1e21_V_per_m2": 13.6, "asymmetry": 0.59, "isotope": "17O", "quadrupole_coupling_size_MHz": 8.41, "highest_NQR_line_MHz": 2.38}, "O3": {"Vzz_1e21_V_per_m2": 14.1, "asymmetry": 0.53, "isotope": "17O", "quadrupole_coupling_size_MHz": 8.75, "highest_NQR_line_MHz": 2.5}, "O4": {"Vzz_1e21_V_per_m2": 13.1, "asymmetry": 0.57, "isotope": "17O", "quadrupole_coupling_size_MHz": 8.1, "highest_NQR_line_MHz": 2.3}}}, "structure": {"cell": {"a": 12.1, "b": 7.203, "c": 7.063, "beta": 123.39}, "sites": [["K", "4i", 0.364, 0, 0.6117], ["Ir", "2a", 0, 0, 0], ["Te", "2c", 0, 0, 0.5], ["Te", "4e", 0.25, 0.25, 0], ["O", "4i", 0.0813, 0, 0.3381], ["O", "4i", 0.3229, 0, 0.0631], ["O", "8j", 0.1213, 0.1992, 0.6825], ["O", "8j", 0.1328, 0.1969, 0.0937]], "relaxed_in": "r²SCAN", "starting_structure": "a guess, made by putting other elements into another crystal's structure, and relaxing or resizing it with learned potentials"}, "ground_state": {"method": "r²SCAN", "program": "dft", "energy_above_hull_meV_per_atom": 0, "magnetic_order": "antiferromagnetic"}, "notes_on_the_results": {"notes": ["By Löwdin's projections in the DFT code, Ir's d orbitals hold 6.91 electrons, and dxy + dx²−y² − (dxz + dyz)/2 − dz² is +0.43, with z along the axis of Vzz. These counts move charge from anions to cations, so they compare only between sites with like neighbours, and to about 0.03 electron. A positive imbalance makes Vzz more positive, but uneven p orbitals, which aren't counted, often outweigh it.", "The gradient at Ir is less sure than the known error says.", "Where the asymmetry is near 1, Vzz's sign and axis say little.", "The remaining notes are on the crystal's structure and ground state.", "The crystal's relaxation began in space group R-3m with 18 atoms in the primitive cell, and didn't keep that symmetry.", "Without a U, the gap in r²SCAN of a compound with moments on an open d shell can be several times too narrow.", "We don't give the band gap with spin–orbit coupling, which is in doubt."]}, "run_times": {"this_property": ["r²SCAN single point with electric field gradients (36 atoms, 90 k-points, spin-polarised): 27 s on 16 vCPUs (Intel Xeon).", "r²SCAN single point (36 atoms, 90 k-points, spin-polarised): 2.2 min on 16 vCPUs (Intel Xeon).", "Together these used 42 vCPU-minutes."]}}